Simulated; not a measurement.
{"formula": "Mg3Ir8B6", "space_group": "Fmmm", "property": "electric field gradients and quadrupole couplings", "method": {"name": "r²SCAN", "program": "dft", "known_error": "These runs use's own PAW data, which differ from the ground state's."}, "notes": ["The gradients are for atoms at rest. Vzz is the tensor's principal value of largest size. A coupling is the size of eQVzz/h, for the isotope's tabulated quadrupole moment Q (Stone, IAEA, INDC(NDS)-0833, 2021). A site's number counts its element's sites in the structure's order.", "Spin–orbit coupling is left out, which can move the gradients at and beside Ir. In our tests it moved some heavy elements' by next to nothing, and Bi's in Bi₂Se₃ by over half."], "caution": "Some of these results are doubtful; see the notes after them.", "structure": {"cell": {"a": 5.469, "b": 9.452, "c": 17.009}, "sites": [["Mg", "4a", 0, 0, 0], ["Mg", "8i", 0, 0, 0.1724], ["Ir", "8f", 0.25, 0.25, 0.25], ["Ir", "8i", 0, 0, 0.4163], ["Ir", "16j", 0.25, 0.25, 0.0862], ["B", "8h", 0, 0.3255, 0], ["B", "16m", 0, 0.1457, 0.3238]], "relaxed_in": "r²SCAN", "starting_structure": "a guess, made by putting other elements into a known structure and scaling its cell"}, "values": {"sites": {"Mg1": {"Vzz_1e21_V_per_m2": -0.34, "asymmetry": 0.1, "isotope": "25Mg", "quadrupole_coupling_size_MHz": 1.63, "highest_NQR_line_MHz": 0.489}, "Mg2": {"Vzz_1e21_V_per_m2": -0.74, "asymmetry": 0.25, "isotope": "25Mg", "quadrupole_coupling_size_MHz": 3.54, "highest_NQR_line_MHz": 1.05}, "Ir1": {"Vzz_1e21_V_per_m2": 22.6, "asymmetry": 0.01, "Vzz_axis": "along b", "isotope": "191Ir", "quadrupole_coupling_size_MHz": 447, "highest_NQR_line_MHz": 223}, "Ir2": {"Vzz_1e21_V_per_m2": 25.7, "asymmetry": 0.37, "Vzz_axis": "along a", "isotope": "191Ir", "quadrupole_coupling_size_MHz": 508, "highest_NQR_line_MHz": 260}, "Ir3": {"Vzz_1e21_V_per_m2": 14.7, "asymmetry": 0.56, "Vzz_axis": "at 86° to its shortest bond (to B)", "isotope": "191Ir", "quadrupole_coupling_size_MHz": 290, "highest_NQR_line_MHz": 152}, "B1": {"Vzz_1e21_V_per_m2": -0.19, "asymmetry": 0.51, "isotope": "11B", "quadrupole_coupling_size_MHz": 0.19, "highest_NQR_line_MHz": 0.099}, "B2": {"Vzz_1e21_V_per_m2": 1.2, "asymmetry": 0.99, "isotope": "11B", "quadrupole_coupling_size_MHz": 1.18, "highest_NQR_line_MHz": 0.682}}}, "ground_state": {"method": "r²SCAN", "program": "dft", "energy_above_hull_meV_per_atom": 7, "magnetic_order": "none"}, "notes_on_the_results": {"notes": ["By Löwdin's projections in the DFT code, Ir1's d orbitals hold 7.91 electrons, and dxy + dx²−y² − (dxz + dyz)/2 − dz² is −0.33, with z along the axis of Vzz; Ir2's d orbitals hold 7.97 electrons, and dxy + dx²−y² − (dxz + dyz)/2 − dz² is −0.40, with z along the axis of Vzz; Ir3's d orbitals hold 8.01 electrons, and dxy + dx²−y² − (dxz + dyz)/2 − dz² is −0.45, with z along the axis of Vzz. These counts move charge from anions to cations, so they compare only between sites with like neighbours, and to about 0.03 electron. A positive imbalance makes Vzz more positive, but uneven p orbitals, which aren't counted, often outweigh it.", "The gradient at Ir1, Ir2 and Ir3 is less sure than the known error says.", "At Mg1, Mg2, B1 and B2, a coarser mesh of k-points may change the gradient by up to a quarter, or by 0.04 × 10²¹ V/m² where it is small.", "Where the asymmetry is near 1, Vzz's sign and axis say little."]}, "run_times": {"this_property": ["r²SCAN single point with electric field gradients (17 atoms, 864 k-points): 2.6 min on 4 vCPUs (Intel Xeon).", "r²SCAN single point with electric field gradients on a coarser k-mesh as a check (17 atoms, 405 k-points): 65 s on 4 vCPUs (Intel Xeon).", "r²SCAN single point (17 atoms, 405 k-points): 16 s on 16 vCPUs (Intel Xeon).", "Together these used 19 vCPU-minutes."]}}